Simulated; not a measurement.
{"step": "Co(iPr-dad)2* → Co(CH3CH(CH3)NCHCNCH(CH3)CH3)(iPr-dad)* + H*", "abbreviations": {"iPr-dad": "1,4-diisopropyl-1,4-diazabutadiene, C8H16N2"}, "face": "CoSi(100)", "about": "Part of a network of reactions for the thermal atomic layer deposition of CoSi on itself. The slab was cut from the crystal at rev-vdW-DF2's lattice (a = 4.419 Å), and is 7.5 Å thick, with its lowest 50% of atoms held and Co and Si outermost. In rev-vdW-DF2 it had the lowest surface energy, by only 1 to 3%, of 29 endings of 6 low-index faces that aren't polar, each in its smallest cell, at chemical potentials midway between those of the film's equilibria with its two neighbouring solids. In rev-vdW-DF2's tests of this slab with Cl, CO and an adatom, a finer k-mesh than the energies' moved an energy of adsorption by up to 0.008 eV (0.5%), a wider cell (where the site was the same) by 0.005 eV (0.3%), and more held layers by 0.01 eV (0.7%), where the percentages are of those energies' mean size. The clean slab has no moment in rev-vdW-DF2, but r²SCAN+rVV10 has a magnetic state that is 20 meV an atom lower, which isn't used.", "method": "Plane-wave PAW DFT in our DFT code. rev-vdW-DF2 made the structures and vibrations, from starts that learned potentials proposed, and r²SCAN+rVV10, optB88-vdW and RPBE are single points on those structures. optB88-vdW is close kin to rev-vdW-DF2, so their agreement shows little, and RPBE has no dispersion, so it binds large fragments too weakly. A star marks what is adsorbed. Each fragment is alone in its cell on a clean face, where a film that grows is crowded and rough. Energies are electronic, with no zero-point energy unless they say so. The slab is Co64Si64, with its lowest 64 atoms held, in a cell of 1.56 nm² by 30 Å, with a dipole correction. Its k-mesh is 2×2 shifted for structures and 2×2 shifted for energies, which are extrapolated from a Gaussian smearing of 0.2 eV. Each energy had a search for lower electronic states. rev-vdW-DF2's also tested for a magnet, and the other methods have spin only where it found one. Wavenumbers are with the slab held still, so by the reduced mass the stretch of a bond to one of its atoms is too low, by up to about half where that atom is much the lighter. Reactants and products are each at their lowest found, and apart, from runs that aren't among those timed here. For a metal complex that any cycle doses, a whole silane, H2, O2, O3 and N2O, that is only among the forms in which it lands from the gas. Free molecules and solids were relaxed in rev-vdW-DF2 too, in cells and meshes of their own, and each method has one cutoff for them and the slab. Atoms count as bonded within 1.22 times the sum of their covalent radii plus 0.1 Å, and hollows of different stacking aren't told apart.", "search": "The learned potential PET-MAD began 18 scans and 40 guesses with the bonds half made, and refined the lowest, which it also tried at 24 other places. Another learned potential climbed from 32 copies of the lowest tops. DFT tried 4 of the lowest paths, and a lower one may exist. Moves between sites and conformers are taken to be faster than the step. One calculator jumped between all these structures, which is the likely cause of any warning on its trajectory's energy.", "known_errors": ["Against 15 barriers of small molecules on Ru, Rh, Ir and NiAl, derived from measurements (three are those of functionals that match molecular beams, one of them RPBE), the mean absolute error was 0.41 eV (46% of the mean size) in rev-vdW-DF2, 0.50 (55%) in r²SCAN+rVV10, 0.35 (39%) in optB88-vdW and 0.16 (18%) in RPBE. On average rev-vdW-DF2 put the 7 from the gas 0.56 eV (77%) too low, the 5 splittings on the surface 0.29 eV (31%) too low and the 3 recombinations 0.28 eV (22%) too high. In rev-vdW-DF2, 29 differences between them of over 0.2 eV (0.87 on average) were 58% off, and 86% had the right sign. So rev-vdW-DF2 missed our pass mark (0.2 eV and 25%, with differences under 50% off and 85% right in sign). RPBE met it. Trends between faces are barely tested. No measured case had a halogen, a precursor or a large ligand, or was on Mo or a silicide.", "In all 26 whole reactions that were checked against tabulated enthalpies (of metal halides, carbonyls and RuO₄), all four methods put the way from the gaseous precursor to the film too far uphill, by a mean 1.6 to 1.9 eV a molecule (47% to 57% of the mean size). Their spread doesn't show this error, and how it's shared among the steps is unknown.", "A random 162 steps were searched again on PET-MAD alone, about three times as hard and from another seed. In rev-vdW-DF2 its top was over 0.1 eV lower (about 14% of a typical barrier) in 24, and that much higher in 11. Only 10 of the lower ones were converged saddles that lead to the products, and those were at most 0.5 eV lower.", "As a test of the program alone, VASP made r²SCAN+rVV10 single points on the same structures for 1099 steps of smaller fragments without spin. Its barriers differed from our DFT code's by a mean 0.004 eV (0.6% of their mean size), and by at most 0.03."], "outcome": "The top is a saddle that was converged on DFT's forces, with a negative curvature along its mode. DFT relaxations from its two sides gave the structures before and after it. Those could stop at 0.05 eV/Å, so either may be a shelf and no true minimum.", "top_above_the_reactants_eV": {"rev-vdW-DF2": 0.82, "r²SCAN+rVV10": 0.99, "optB88-vdW": 0.85, "RPBE": 0.31, "range": "0.68 eV, 92% of their mean size (0.17 eV without RPBE)"}, "top_above_the_free_molecule_eV": {"rev-vdW-DF2": -1.35, "r²SCAN+rVV10": -1.13, "optB88-vdW": -1.44, "RPBE": 1.06, "range": "2.50 eV, 201% of their mean size (0.31 eV without RPBE)", "signs": "differ, but only by RPBE's"}, "reaction_energy_eV": {"rev-vdW-DF2": -2.06, "r²SCAN+rVV10": -2.1, "optB88-vdW": -1.91, "RPBE": -1.4, "range": "0.70 eV, 37% of their mean size (0.19 eV without RPBE)", "signs": "agree"}, "rates": {"about": "By transition-state theory, at kT/h over the highest in free energy of the top and the two sides, with no tunnelling, diffusion or count of equivalent paths. Where two fragments meet, a constant is per site, and is to be multiplied by both coverages. The adsorbate's atoms vibrate harmonically on a rigid slab, with imaginary modes and those under 50 cm⁻¹ raised to that, which understates the entropy of what is loosely bound.", "°C": [200, 300, 400], "forward": {"rev-vdW-DF2_zero_point_change_to_the_top_eV": -0.18, "rev-vdW-DF2_prefactor_over_the_top_at_300_°C_per_s": "3.6e+14", "log10_rate_constant_per_s": {"rev-vdW-DF2": [7.6, 8.9, 9.9], "r²SCAN+rVV10": [5.7, 7.4, 8.6], "optB88-vdW": [7.3, 8.7, 9.6], "RPBE": [13.0, 13.1, 13.1], "range": [7.3, 5.7, 4.5], "range_without_RPBE": [1.9, 1.5, 1.3]}}, "backward": {"rev-vdW-DF2_zero_point_change_to_the_top_eV": -0.04, "rev-vdW-DF2_prefactor_over_the_top_at_300_°C_per_s": "4.5e+14", "log10_rate_constant_per_s": {"rev-vdW-DF2": [-15.7, -10.3, -6.5], "r²SCAN+rVV10": [-18.0, -12.2, -8.2], "optB88-vdW": [-14.4, -9.2, -5.6], "RPBE": [-3.2, -0.3, 1.7], "range": [14.8, 11.9, 9.9], "range_without_RPBE": [3.6, 3.0, 2.6]}}, "from_the_gas": {"about": "Of an ideal gas that is trapped at every collision, and then either leaves or takes this step, on 15 sites a nm².", "collisions_per_site_and_s_at_10_Pa": [4400.0, 4000.0, 3700.0], "log10_chance_per_collision": {"rev-vdW-DF2": [0.0, 0.0, 0.0], "r²SCAN+rVV10": [0.0, 0.0, 0.0], "optB88-vdW": [0.0, 0.0, 0.0], "RPBE": [-18.2, -16.6, -15.5], "range": [18.2, 16.6, 15.5], "range_without_RPBE": [0.0, 0.0, 0.0]}}}, "in_rev-vdW-DF2": {"apart": {"Co(iPr-dad)2*": "H to 1 Co; N to 1 Si; C to 1 Co", "Co(CH3CH(CH3)NCHCNCH(CH3)CH3)(iPr-dad)*": "Co to 3 Co and 2 Si; N to 1 Co and 1 Si; N to 1 Co (×3); C to 1 Si", "H*": "H to 1 Co and 1 Si"}, "along_the_path": {"before": {"eV_against_the_top_on_the_structures_mesh": -0.62, "parting_C41–H42_Å": 1.1, "bonded": "C to 1 Co"}, "top": {"eV_against_the_top_on_the_structures_mesh": 0.0, "parting_C41–H42_Å": 1.79, "bonded": "C to 1 Co and 1 Si; H to 1 Co"}, "after": {"eV_against_the_top_on_the_structures_mesh": -0.15, "parting_C41–H42_Å": 2.33, "bonded": "C to 1 Co and 1 Si; H to 1 Co and 1 Si"}}, "at_the_top": {"bonds_to_the_slab_Å": {"C41–Co(s)": [2.01], "C41–Si(s)": [2.23], "H42–Co(s)": [1.5]}, "own_bonds_Å": {"C2–C6": 1.53, "C6–C8": 1.53, "Co1–N12": 1.85, "C6–N12": 1.48, "N12–C13": 1.34, "C13–C15": 1.4, "Co1–N17": 1.86, "C15–N17": 1.34, "N17–C18": 1.47, "C18–C20": 1.53, "C18–C24": 1.53, "C28–C32": 1.53, "C32–C34": 1.53, "Co1–N38": 1.86, "C32–N38": 1.48, "N38–C39": 1.32, "C39–C41": 1.45, "Co1–N43": 1.88, "C41–N43": 1.37, "N43–C44": 1.47, "C44–C46": 1.52, "C44–C50": 1.53}, "bader_charge_e": -0.26, "bader_charges_e": {"Co1": 0.97, "C2": 0.03, "C6": 0.35, "C8": 0.03, "N12": -1.04, "C13": 0.44, "C15": 0.45, "N17": -1.06, "C18": 0.34, "C20": 0.01, "C24": 0.01, "C28": 0.01, "C32": 0.34, "C34": 0.01, "N38": -1.09, "C39": 0.48, "C41": 0.09, "N43": -1.03, "C44": 0.35, "C46": 0.01, "C50": 0.02}, "work_function_eV": {"clean": 4.79, "with_it": 3.61}, "d_band_centre_of_the_bonded_atoms_when_clean_eV": -1.05, "moment_of_the_cell_μB": 0.46, "largest_move_of_a_slab_atom_Å": 0.22, "wavenumbers_cm-1": "452i 37 46 52 53 56 67 73 78 81 84 99 100 113 122 133 141 158 166 184 211 221 228 241 244 247 248 254 259 267 275 305 313 328 330 336 343 374 387 397 407 419 443 460 462 495 506 520 525 570 596 623 632 683 695 730 799 813 821 832 852 856 885 895 898 903 903 907 920 924 933 943 988 1013 1059 1066 1079 1099 1102 1106 1107 1107 1118 1129 1150 1152 1155 1155 1211 1226 1249 1255 1277 1293 1296 1297 1306 1312 1324 1328 1335 1341 1345 1348 1355 1364 1365 1376 1379 1391 1414 1416 1421 1423 1428 1430 1433 1435 1437 1441 1443 1445 1445 1452 1456 1457 1463 1913 2676 2742 2870 2886 2928 2932 2935 2945 2946 2947 2960 2968 2969 2970 2985 2997 2998 3003 3006 3008 3009 3010 3011 3014 3016 3016 3017 3025 3062 3083 3105", "structure_Å": "Co1 0.00 0.00 4.18; C2 0.45 1.92 7.82; H3 1.29 2.44 8.31; H4 -0.16 1.45 8.61; H5 -0.17 2.68 7.32; C6 0.98 0.89 6.82; H7 1.65 1.39 6.12; C8 1.78 -0.21 7.52; H9 1.16 -0.76 8.25; H10 2.64 0.23 8.06; H11 2.17 -0.93 6.79; N12 -0.11 0.32 6.00; C13 -1.11 -0.33 6.62; H14 -1.21 -0.36 7.71; C15 -1.99 -0.96 5.74; H16 -2.93 -1.42 6.05; N17 -1.59 -0.91 4.46; C18 -2.51 -1.24 3.36; H19 -1.88 -1.60 2.54; C20 -3.54 -2.33 3.70; H21 -3.05 -3.23 4.10; H22 -4.07 -2.61 2.78; H23 -4.29 -1.98 4.42; C24 -3.19 0.04 2.87; H25 -3.84 -0.20 1.99; H26 -3.85 0.47 3.64; H27 -2.45 0.80 2.57; C28 -0.53 3.52 3.40; H29 -0.38 3.60 2.30; H30 -1.42 2.91 3.58; H31 -0.71 4.54 3.78; C32 0.70 2.90 4.06; H33 0.49 2.81 5.14; C34 1.95 3.77 3.89; H35 2.85 3.27 4.28; H36 2.13 4.02 2.83; H37 1.81 4.72 4.43; N38 0.89 1.52 3.57; C39 1.39 1.35 2.36; H40 1.79 2.18 1.77; C41 1.40 0.00 1.83; H42 3.08 -0.52 1.48; N43 0.83 -0.86 2.73; C44 1.24 -2.27 2.78; H45 1.73 -2.49 1.81; C46 0.11 -3.26 2.94; H47 0.52 -4.28 2.99; H48 -0.60 -3.22 2.08; H49 -0.48 -3.08 3.86; C50 2.30 -2.45 3.87; H51 1.86 -2.29 4.86; H52 2.72 -3.47 3.82; H53 3.12 -1.73 3.74; Si(s) 0.24 0.63 0.04; Co(s) 2.42 -0.42 0.15"}}, "notes": ["Co(iPr-dad)2* is taken as it lands from the gas, with no full bond from its Co to the slab. A form with one may be much lower, and may be the one in which it lands on another face.", "Whatever has over nine atoms other than H is in a wider cell than the rest. Each energy is taken against its own cell's clean slab.", "In RPBE the reactant lies above the free molecule at this structure, so that method's rates here mean little."], "doubts": ["Some of these results are doubtful; see the notes after them."], "notes_on_the_results": {"doubts": ["Co(iPr-dad)2* has a moment, but r²SCAN+rVV10 would make the whole slab a magnet. So that method ran without spin, and its energy includes rev-vdW-DF2's change with spin, of -0.00 eV.", "Co(CH3CH(CH3)NCHCNCH(CH3)CH3)(iPr-dad)* has a moment, but r²SCAN+rVV10 would make the whole slab a magnet. So that method ran without spin, and its energy includes rev-vdW-DF2's change with spin, of -0.00 eV.", "The top has a moment, but r²SCAN+rVV10 would make the whole slab a magnet. So that method ran without spin, and its energy includes rev-vdW-DF2's change with spin, of -0.02 eV."]}, "run_times": ["a search for a fragment's poses with the learned potential PET-MAD (181 atoms): 3,180 s on 16 vCPUs (Intel Xeon).", "a search for a step's saddles with the learned potential PET-MAD (181 atoms): 2,018 s on 16 vCPUs (Intel Xeon).", "rev-vdW-DF2 search for a saddle and its ends in our DFT code, with the learned potential PET-MAD choosing the steps, 2 runs (181 atoms): 11,132 to 13,584 s each on 16 vCPUs (AMD EPYC, Intel Xeon).", "rev-vdW-DF2 relaxation of a slab in our DFT code (128 atoms): 64 s on 16 vCPUs (AMD EPYC).", "rev-vdW-DF2 single point on a slab in our DFT code, with a search for lower electronic states, 4 runs (128 to 181 atoms): 68 to 2,209 s each on 16 vCPUs (AMD EPYC, Intel Xeon).", "r²SCAN+rVV10 single point on a slab in our DFT code, with a search for lower electronic states, 2 runs (128 to 181 atoms): 351 to 801 s each on 16 vCPUs (AMD EPYC, Intel Xeon).", "optB88-vdW single point on a slab in our DFT code, with a search for lower electronic states, 2 runs (128 to 181 atoms): 91 to 3,611 s each on 16 vCPUs (AMD EPYC).", "RPBE single point on a slab in our DFT code, with a search for lower electronic states, 2 runs (128 to 181 atoms): 64 to 948 s each on 16 vCPUs (AMD EPYC).", "searches for saddles and their ends with a learned potential, and not DFT (181 atoms): 13 s on one shared H100.", "rev-vdW-DF2 force constants of an adsorbate by finite differences in our DFT code, 9 runs (181 atoms): 1,658 to 4,298 s each on 16 vCPUs (AMD EPYC, Intel Xeon)."]}